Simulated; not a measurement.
{"material": "amorphous SiO₂/largely crystalline HfO₂ with an oxide layer of Ra", "family": "dipole layers between amorphous silica and largely crystalline hafnia", "design": {"dopant": "Ra", "codopant": null, "share": 50}, "added_cations_1e14_per_cm2": {"Ra": 7.26}, "method": "Learned potentials made this structure. NEP89 quenched the two films, and PET-MAD relaxed them, and then, with every mass set to 25 u, melted the middle of the stack at 5000 K, held it at 3200 K for 4.5 ps, cooled it to 1400 K in 9 ps and then to 100 K, and relaxed it. r²SCAN at 500 eV (PAW, Γ point, dipole correction) then relaxed it for up to 12 steps, towards 0.12 eV/Å. Atoms tagged 0 stayed where the potentials put them, and those tagged 2 moved as one body. The undoped stacks' and crystalline oxides' values were calculated beforehand in the DFT code, with the same PAW files. A threshold shift is the vacuum step of a blank, which is the same stack with a layer of HfO₂, less this stack's.", "check_against_measurements": "This method missed its check: for six elements, differences between mean shifts were 0.32 V off, where 0.25 was allowed and predicting no change gives 0.44. That supports a large change's direction, and not its size. The other quantities are unchecked. No measured shift was compared for Ra.", "limits": "There is no silicon channel, gate metal or fixed charge, and the layer was put at the interface by hand. The potentials have no explicit long-range electrostatics. PET-MAD's energies favour large dipoles more than r²SCAN's do, so it probably exaggerates differences between layers. The slab's free faces can set its gap. The melt's height is fixed by an assumed volume for each oxide, which the added thickness mostly repeats.", "note": "This is one small glass. Its step scatters from glass to glass by 0.6 to 1.2 V, depending on the layer, so only the mean of many is a prediction. A state's shares are as the DFT code divides it among the atoms, and another division would give other shares.", "zero_of_the_shifts": "The blank only adds HfO₂ to HfO₂, which should shift nothing, yet its vacuum step lies 0.26 ± 0.05 V from that of the stack with no layer, for an unknown cause. So the zero of these shifts is unsure by about that much, and those from the blank were mostly more negative than the measured ones.", "threshold_shift_of_all_cells_V": {"mean": -1.057, "standard_error": 0.083, "cells": 127, "mean_from_the_stack_with_no_layer": -0.793}, "r2SCAN": {"vacuum_step_hafnia_less_silica_eV": -0.101, "slab_gap_eV": 3.622, "highest_filled_state_shares": {"O": 0.94, "Si": 0.0, "Hf": 0.03, "Ra": 0.03}, "lowest_empty_state_shares": {"O": 0.66, "Si": 0.07, "Hf": 0.08, "Ra": 0.19}, "threshold_shift_V": -0.646, "largest_force_left_eV_per_angstrom": 0.082, "dopants": {"Ra": {"effective_coordination_number": 5.62, "oxygen_bond_angstrom": 2.764, "share_of_its_oxygens_on_Si": 0.18, "share_of_its_oxygens_on_Hf": 0.82}}, "Si_O_Si_bridges": 46, "oxygens_on_one_Si": 4, "O_O_bonds": 0}, "structure_from_the_learned_potentials": {"cell_angstrom": [10.5, 10.5, 30.0], "elements": "O Si Si O Si Si O O O O O O O O Si Si O Si O O Si O Si O O O O O O O O O Si Si Si Si O Si O O O O O O O O O Si Si Si O O Si O Si Si Si O O Si O Si O O O O O O O O Si O O O O Hf O Hf Hf O O Hf O O Hf O O O O O O O O O Hf O O O O Hf Hf O Hf Hf Hf O O Hf O Hf O O Hf Hf Hf O Hf O Hf Hf O Hf O O O O O O O O O O O O Hf O O Hf O O Hf Hf O O Ra O Ra O Ra O Ra O O Ra Ra O Ra O Ra O", "tags": "0011110101001001111010101000011110000011100111111000010001011110000010012121122121112112222211121212122112222122222112121111111221211112222112121111111111111111", "positions_angstrom": [[3.792, 8.636, 7.675], [7.759, 6.128, 5.942], [9.861, 1.188, 9.47], [3.435, 8.459, 11.77], [0.148, 8.673, 8.97], [2.188, 9.338, 11.121], [2.529, 9.743, 5.746], [4.17, 5.021, 9.864], [0.84, 8.974, 7.55], [9.641, 7.406, 8.998], [9.82, 1.981, 8.078], [0.315, 0.647, 6.058], [1.291, 8.421, 10.093], [5.934, 2.507, 5.652], [5.158, 8.145, 8.417], [3.626, 2.473, 12.992], [0.219, 3.996, 11.594], [3.168, 1.149, 9.103], [3.846, 2.915, 14.473], [5.305, 6.587, 8.034], [0.651, 2.437, 11.816], [7.894, 6.068, 7.553], [5.048, 8.165, 11.593], [7.062, 10.428, 5.606], [5.849, 2.94, 9.958], [6.581, 5.103, 5.494], [7.075, 1.338, 7.804], [5.059, 8.904, 5.369], [7.426, 7.683, 5.533], [5.276, 8.292, 10.0], [4.485, 1.135, 12.481], [1.245, 9.652, 12.377], [9.289, 4.823, 11.464], [0.003, 4.905, 6.081], [1.467, 10.311, 6.831], [2.9, 5.617, 5.875], [6.392, 8.9, 7.674], [5.436, 4.038, 5.96], [3.226, 8.075, 18.285], [9.13, 6.103, 12.374], [6.148, 0.473, 10.294], [0.161, 3.307, 5.928], [8.515, 2.015, 5.755], [8.161, 3.686, 12.003], [9.843, 1.779, 12.644], [0.633, 1.654, 10.386], [3.133, 2.589, 9.904], [8.395, 2.082, 11.908], [6.056, 1.552, 9.065], [7.073, 1.446, 6.186], [10.377, 5.223, 7.68], [4.625, 1.343, 8.384], [3.629, 8.592, 6.04], [8.909, 5.036, 9.888], [6.535, 8.962, 6.035], [9.963, 1.967, 6.458], [4.356, 5.309, 8.299], [2.02, 2.261, 12.641], [9.2, 5.596, 5.36], [4.378, 3.519, 10.405], [2.961, 10.484, 10.224], [5.863, 0.503, 11.889], [9.836, 10.055, 9.394], [1.372, 5.433, 5.407], [4.016, 4.548, 5.288], [2.956, 5.472, 7.501], [5.168, 4.098, 7.575], [2.117, 0.875, 7.905], [8.556, 1.631, 10.357], [3.246, 7.139, 5.468], [9.157, 5.873, 8.533], [7.172, 1.253, 12.582], [4.325, 7.52, 24.712], [4.441, 8.67, 21.065], [0.827, 10.334, 24.667], [5.986, 2.644, 20.556], [4.424, 3.924, 21.024], [0.827, 3.714, 23.177], [4.327, 8.966, 23.19], [7.978, 6.912, 17.76], [6.079, 5.129, 22.695], [2.038, 6.482, 17.813], [5.179, 8.829, 16.181], [6.066, 5.222, 16.419], [4.326, 3.713, 23.179], [0.922, 8.87, 21.09], [1.912, 6.505, 20.044], [6.079, 10.379, 22.705], [0.826, 5.08, 24.652], [7.824, 10.333, 24.666], [7.829, 5.081, 24.652], [2.577, 5.128, 22.696], [9.238, 5.12, 16.083], [7.644, 8.888, 21.05], [2.595, 4.487, 20.077], [7.824, 2.276, 24.708], [2.747, 2.608, 19.407], [7.824, 7.52, 24.71], [7.836, 2.856, 16.474], [6.076, 6.376, 24.282], [7.003, 8.531, 16.894], [4.325, 2.274, 24.71], [0.827, 8.968, 23.192], [2.505, 1.186, 20.728], [9.796, 6.959, 16.408], [2.577, 2.599, 22.895], [9.577, 7.853, 22.9], [7.826, 8.967, 23.191], [9.575, 10.38, 22.71], [4.074, 9.916, 17.603], [6.076, 7.853, 22.899], [2.576, 10.38, 22.708], [9.576, 6.374, 24.282], [9.575, 1.132, 24.291], [2.576, 6.375, 24.282], [0.724, 4.024, 20.953], [6.047, 9.949, 20.528], [0.826, 2.276, 24.706], [7.674, 4.689, 17.381], [6.076, 1.128, 24.289], [2.753, 10.252, 19.394], [9.629, 2.93, 20.249], [2.804, 0.031, 16.34], [9.325, 1.829, 18.569], [1.489, 4.581, 18.075], [7.172, 1.022, 19.888], [7.81, 3.41, 21.11], [9.576, 2.601, 22.896], [4.33, 10.332, 24.664], [1.326, 6.811, 15.896], [4.328, 5.079, 24.652], [6.008, 8.956, 18.746], [5.342, 1.013, 17.664], [0.531, 1.399, 20.669], [7.308, 1.489, 17.812], [9.577, 5.128, 22.694], [6.075, 2.6, 22.896], [7.825, 3.715, 23.177], [2.577, 7.854, 22.9], [4.689, 1.102, 20.813], [2.624, 8.375, 20.276], [2.576, 1.13, 24.29], [9.054, 4.439, 18.975], [0.826, 7.52, 24.711], [5.857, 6.344, 20.09], [4.277, 3.644, 12.019], [6.404, 5.033, 13.8], [5.52, 6.906, 12.394], [9.133, 8.66, 12.634], [8.52, 8.104, 15.386], [4.16, 3.354, 17.013], [0.234, 7.464, 18.127], [7.964, 10.222, 17.164], [9.671, 9.916, 19.535], [2.884, 8.756, 14.53], [3.799, 5.436, 18.717], [9.801, 6.469, 20.457], [5.874, 9.44, 12.313], [0.17, 2.855, 16.516], [6.396, 3.427, 18.73]]}, "structure_after_r2SCAN": {"cell_angstrom": [10.5, 10.5, 30.0], "elements": "O Si Si O Si Si O O O O O O O O Si Si O Si O O Si O Si O O O O O O O O O Si Si Si Si O Si O O O O O O O O O Si Si Si O O Si O Si Si Si O O Si O Si O O O O O O O O Si O O O O Hf O Hf Hf O O Hf O O Hf O O O O O O O O O Hf O O O O Hf Hf O Hf Hf Hf O O Hf O Hf O O Hf Hf Hf O Hf O Hf Hf O Hf O O O O O O O O O O O O Hf O O Hf O O Hf Hf O O Ra O Ra O Ra O Ra O O Ra Ra O Ra O Ra O", "tags": "0011110101001001111010101000011110000011100111111000010001011110000010012121122121112112222211121212122112222122222112121111111221211112222112121111111111111111", "positions_angstrom": [[3.792, 8.636, 7.675], [7.759, 6.128, 5.942], [9.868, 1.188, 9.479], [3.43, 8.474, 11.757], [0.152, 8.675, 8.983], [2.178, 9.346, 11.13], [2.529, 9.743, 5.746], [4.158, 5.029, 9.849], [0.84, 8.974, 7.55], [9.646, 7.409, 8.962], [9.82, 1.981, 8.078], [0.315, 0.647, 6.058], [1.31, 8.421, 10.077], [5.934, 2.507, 5.652], [5.158, 8.145, 8.417], [3.661, 2.475, 12.956], [0.209, 3.994, 11.57], [3.166, 1.149, 9.108], [3.974, 2.95, 14.405], [5.305, 6.587, 8.034], [0.666, 2.441, 11.805], [7.894, 6.068, 7.553], [5.032, 8.148, 11.596], [7.062, 10.428, 5.606], [5.85, 2.958, 9.919], [6.581, 5.103, 5.494], [7.075, 1.338, 7.804], [5.059, 8.904, 5.369], [7.426, 7.683, 5.533], [5.271, 8.291, 9.991], [4.504, 1.134, 12.43], [1.232, 9.684, 12.361], [9.274, 4.818, 11.458], [0.003, 4.905, 6.081], [1.467, 10.311, 6.831], [2.9, 5.617, 5.875], [6.392, 8.9, 7.674], [5.436, 4.038, 5.96], [3.161, 8.082, 18.174], [9.125, 6.123, 12.316], [6.152, 0.475, 10.278], [0.161, 3.307, 5.928], [8.515, 2.015, 5.755], [8.154, 3.675, 11.994], [9.859, 1.778, 12.625], [0.646, 1.661, 10.368], [3.13, 2.606, 9.861], [8.413, 2.079, 11.902], [6.055, 1.555, 9.068], [7.073, 1.446, 6.186], [10.377, 5.223, 7.68], [4.625, 1.343, 8.384], [3.629, 8.592, 6.04], [8.902, 5.025, 9.868], [6.535, 8.962, 6.035], [9.963, 1.967, 6.458], [4.356, 5.309, 8.299], [2.052, 2.294, 12.601], [9.2, 5.596, 5.36], [4.375, 3.524, 10.378], [2.954, 10.49, 10.216], [5.879, 0.483, 11.881], [9.837, 10.06, 9.376], [1.372, 5.433, 5.407], [4.016, 4.548, 5.288], [2.956, 5.472, 7.501], [5.168, 4.098, 7.575], [2.117, 0.875, 7.905], [8.562, 1.645, 10.341], [3.246, 7.139, 5.468], [9.157, 5.873, 8.533], [7.201, 1.221, 12.559], [4.338, 7.521, 24.627], [4.43, 8.666, 20.986], [0.841, 10.335, 24.582], [5.983, 2.648, 20.468], [4.446, 3.943, 20.964], [0.84, 3.715, 23.092], [4.341, 8.967, 23.105], [7.944, 6.884, 17.722], [6.092, 5.13, 22.611], [1.98, 6.467, 17.763], [5.149, 8.822, 16.084], [6.041, 5.295, 16.36], [4.34, 3.714, 23.095], [0.939, 8.89, 21.013], [1.866, 6.514, 19.963], [6.092, 10.38, 22.621], [0.839, 5.081, 24.567], [7.838, 10.334, 24.582], [7.842, 5.082, 24.568], [2.59, 5.129, 22.612], [9.159, 5.102, 15.981], [7.639, 8.865, 20.964], [2.598, 4.516, 20.025], [7.838, 2.277, 24.623], [2.791, 2.627, 19.377], [7.838, 7.522, 24.626], [7.735, 2.842, 16.36], [6.089, 6.377, 24.197], [6.946, 8.497, 16.853], [4.338, 2.275, 24.626], [0.84, 8.968, 23.108], [2.504, 1.185, 20.644], [9.728, 6.922, 16.386], [2.591, 2.6, 22.81], [9.59, 7.854, 22.816], [7.84, 8.968, 23.106], [9.589, 10.381, 22.626], [4.036, 9.916, 17.503], [6.089, 7.854, 22.814], [2.589, 10.381, 22.623], [9.589, 6.375, 24.198], [9.588, 1.133, 24.206], [2.59, 6.376, 24.197], [0.723, 4.034, 20.883], [6.051, 9.936, 20.433], [0.84, 2.277, 24.622], [7.622, 4.662, 17.303], [6.089, 1.129, 24.204], [2.749, 10.254, 19.306], [9.632, 2.964, 20.124], [2.761, 0.01, 16.243], [9.278, 1.831, 18.471], [1.479, 4.56, 18.018], [7.146, 1.01, 19.799], [7.821, 3.406, 21.018], [9.589, 2.602, 22.812], [4.344, 10.333, 24.579], [1.242, 6.751, 15.839], [4.341, 5.08, 24.568], [5.96, 8.925, 18.662], [5.312, 0.991, 17.614], [0.545, 1.426, 20.544], [7.29, 1.467, 17.72], [9.591, 5.129, 22.61], [6.088, 2.601, 22.811], [7.838, 3.716, 23.093], [2.59, 7.855, 22.815], [4.697, 1.096, 20.756], [2.616, 8.366, 20.18], [2.59, 1.132, 24.205], [9.085, 4.436, 18.842], [0.84, 7.521, 24.626], [5.863, 6.355, 20.031], [4.292, 3.643, 11.975], [6.311, 4.915, 13.811], [5.469, 6.87, 12.372], [9.064, 8.653, 12.742], [8.513, 8.1, 15.339], [4.11, 3.324, 16.98], [0.19, 7.473, 18.077], [7.914, 10.19, 17.081], [9.69, 9.931, 19.425], [2.843, 8.608, 14.516], [3.772, 5.455, 18.675], [9.728, 6.518, 20.383], [5.898, 9.417, 12.28], [0.123, 2.93, 16.474], [6.386, 3.427, 18.65]]}, "run_times": ["melt and quench of 2 cells with the learned potential PET-MAD, 64 runs (160 atoms): 1,939 to 7,159 s each on 4 vCPUs (AMD EPYC, Intel Xeon).", "r²SCAN relaxation, 127 runs (160 atoms): 325 to 2,593 s each on 16 vCPUs (AMD EPYC, Intel Xeon).", "HSE06 single point, 4 runs (160 atoms): 514 to 801 s each on 16 vCPUs (AMD EPYC, Intel Xeon)."]}